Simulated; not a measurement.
{"material": "amorphous B₅₈Si₂₇Al₁₅ oxide", "nominal_atomic_percent": {"Al": 5.69, "B": 22.01, "O": 62.05, "Si": 10.25}, "how_its_cells_were_made": "The learned potential PET-MAD-S 1.6 cooled 6 melts of about 101 atoms (starting temperature 3800 to 4400 K) at 100 to 120 K/ps, with its pressure corrected to DFT's, to 45% of their starting temperature, and then to 300 K in a few ps. VASP, in r²SCAN+rVV10 without spin, then relaxed each glass's atoms and volume at 0 K. Springs kept the hot anions from pairing. So fast a quench leaves more disorder than a real glass has, and the composition may really crystallise or unmix.", "caution": "Some of these results are doubtful; see the notes after them.", "cells": 6, "density": {"method": "The volume that VASP's r²SCAN+rVV10 gave after the learned potential's quench.", "known_error": "It was 4% from the measured density (root mean square) in 45 oxide glasses and dense films.", "g_per_cm3": 2.12}, "thermal_conductivity": {"method": "Calculated by the harmonic theory of Allen and Feldman, in r²SCAN+rVV10 without spin, by our plane-wave PAW DFT code. That relaxed each cell's atoms again at its volume, to 0.003 eV/Å, and found its force constants by perturbation theory, at 500 eV and Γ. They were interpolated to 4×4×4 wavevectors, with the long-ranged forces of the Born charges. A mode's diffusivity sums its couplings to the others by the heat flux, and we gave that sum's delta function a Gaussian's standard deviation of 1.7 to 1.9 meV, which is four spacings of the lower half of the modes. The modes have Bose–Einstein statistics, and the structure is frozen at every temperature. Anharmonicity, the long free paths of sound waves, any electrons' heat and a film's interfaces are left out.", "known_error": "It usually reads low, and it failed its check on films. For about 55 bulk oxide glasses at room temperature, it gave a median 0.8 of the measured value, and 0.65 to 1.1 for eight in ten. About a quarter of those were measured as diffusivities, which we multiplied by our own heat capacities. For 19 oxide and nitride films the median was 0.8 too, but that range was 0.5 to 1.6, and it predicted the changes between one laboratory's films no better than assuming none. In–Zn and In–Ga–Zn oxides read 0.45 to 0.75, and no oxide of Hf or Zr could be checked. Other temperatures are nearly unchecked, and the cold values can be much lower still, as Si₃N₄'s was at 100 K.", "numerical_tests": "In tests on three to fourteen oxide cells each, other k-points, a higher cutoff or HSE06 moved the value at 300 K by under 2%. Twice the atoms moved Al₂O₃'s by 2%, and SiO₂'s by −1 ± 8%. VASP's force constants, with our own sum, agreed within 3% in two cells.", "cautions": ["Some of these results are doubtful; see the notes after them."], "at_300_k_w_per_m_k": 0.696, "its_standard_error_over_the_cells": 0.01, "by_cell_at_300_k_w_per_m_k": {"1": 0.658, "2": 0.74, "3": 0.717, "4": 0.721, "5": 0.658, "6": 0.685}, "thermal_diffusivity_at_300_k_mm2_per_s": 0.398, "by_temperature_w_per_m_k": {"100 K": 0.354, "150 K": 0.476, "200 K": 0.568, "250 K": 0.639, "300 K": 0.696, "400 K": 0.781, "500 K": 0.84, "600 K": 0.882}, "notes_on_the_results": {"cautions": ["In cell 5, some interpolated modes away from Γ are imaginary, and are left out."]}}, "minimum_thermal_conductivity": {"method": "Cahill and Pohl's formula, for comparison, with the speeds of sound from Voigt's averages of VASP's r²SCAN+rVV10 elastic constants. For those a learned potential proposed how the ions follow a strain.", "known_error": "For about 75 oxides and nitrides, the value at 300 K was a median 1.0 times the measured one, and 0.7 to 1.6 for eight in ten. Such cells' Young's moduli average about a fifth under the measured ones, so the speeds are probably a tenth low.", "longitudinal_and_transverse_speeds_km_per_s": [4.67, 2.77], "at_300_k_w_per_m_k": 0.93, "at_high_temperature_w_per_m_k": 1.0}, "thermodynamics": {"method": "Our harmonic sums over the same r²SCAN+rVV10 modes of our DFT code, at constant volume.", "known_error": "They weren't checked against measurements. They leave out anharmonicity, expansion, the glass transition and the configurational entropy.", "heat_capacity_j_per_g_k": {"100 K": 0.315, "150 K": 0.469, "200 K": 0.604, "250 K": 0.723, "300 K": 0.825, "400 K": 0.988, "500 K": 1.11, "600 K": 1.19}, "vibrational_entropy_at_300_k_j_per_k_and_mole_of_atoms": 14.0, "zero_point_energy_mev_per_atom": 117.0}, "vibrations": {"method": "Our sums over the same harmonic r²SCAN+rVV10 modes and Allen–Feldman diffusivities of our DFT code, with the cells pooled. A participation ratio is 1 where all atoms share a mode's energy equally.", "known_error": "They weren't checked against measurements. In four cells of various glasses, VASP's wavenumbers agreed within about 5 cm⁻¹ (root mean square). So small a cell describes the lowest band poorly, and overstates a localised mode's participation ratio.", "columns": ["per cent of the modes", "their mean diffusivity in mm²/s", "per cent of the conductivity at 300 K", "their mean participation ratio at Γ", "per cent of the infrared intensity at Γ, by the Born charges of every cell"], "by_wavenumber_per_cm": {"0 to 100": [7.8, 0.664, 23.2, 0.41, 0.1], "100 to 200": [11.3, 0.513, 25.3, 0.4, 0.2], "200 to 300": [9.7, 0.415, 16.3, 0.39, 0.9], "300 to 400": [9.2, 0.353, 11.8, 0.39, 2.3], "400 to 500": [8.4, 0.303, 8.0, 0.39, 3.8], "500 to 600": [6.9, 0.241, 4.4, 0.34, 3.8], "600 to 700": [9.2, 0.24, 4.7, 0.25, 5.3], "700 to 800": [6.5, 0.262, 3.0, 0.3, 4.4], "800 to 900": [4.4, 0.217, 1.3, 0.24, 4.5], "900 to 1000": [3.7, 0.129, 0.5, 0.17, 4.4], "1000 to 1100": [4.4, 0.119, 0.4, 0.15, 10.0], "1100 to 1200": [4.4, 0.141, 0.4, 0.14, 10.6], "1200 to 1300": [3.4, 0.15, 0.2, 0.14, 13.6], "1300 to 1400": [4.1, 0.273, 0.3, 0.15, 17.3], "1400 to 1500": [3.9, 0.308, 0.3, 0.14, 11.4], "1500 to 1600": [2.0, 0.283, 0.1, 0.09, 6.0], "1600 to 1700": [0.3, 0.113, 0.0, 0.03, 0.9], "1700 to 1800": [0.1, 0.003, 0.0, 0.03, 0.0], "2000 to 2100": [0.1, 0.02, 0.0, 0.02, 0.5]}}, "dielectric_response": {"method": "Perturbation theory in r²SCAN+rVV10 by our DFT code, on a shifted 2×2×2 mesh, with the ions' part from the harmonic modes at Γ. One soft mode can dominate that part in a cell, so these are medians over every cell.", "known_error": "These weren't themselves checked against measurements. In 356 oxide cells both constants were a median 2% above those of a method in VASP, whose static constant erred by about 25% against measured oxides. That one was 1.6 to 1.8 times too high for five of nine films with much La or Zr, and only 0.4 to 0.6 of the four highest measured constants, those of Nb₂O₅, SrTa₂O₆, LaLuO₃ and a bismuth borate.", "electronic_dielectric_constant": 2.21, "static_dielectric_constant": 4.08, "mean_born_charges_e": {"Al": 2.73, "B": 2.22, "O": -1.57, "Si": 3.24}}, "notes_on_the_results": {"caution": ["In these cells, as last relaxed in r²SCAN+rVV10 by our DFT code, boron has only two neighbours within 2 Å at 2 of 133 sites. The learned potential's fast quench often leaves such atoms, which a real glass needn't have. In r²SCAN+rVV10, cells with them typically have a harmonic mode at 1,800 to 2,100 cm⁻¹, which cells without them lack."]}, "run_times": ["r²SCAN+rVV10 relaxation, perturbation theory with a field and Allen–Feldman sums in our DFT code, 6 runs (100 to 103 atoms): 391 to 512 s each on 16 vCPUs (AMD EPYC)."]}